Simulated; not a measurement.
{"formula": "Sc2FeAl3", "space_group": "R-3m", "property": "plasma frequency and Fermi velocity", "method": {"name": "r²SCAN", "program": "The DFT code and BoltzTraP2 26.3.1", "known_error": "In our tests on 28 metals, its plasma frequencies missed the measured ones by 13% in the median and were mostly too high, most of all in the magnets Fe and FeSn, at 1.7 and 2.6 times the measured."}, "notes": ["BoltzTraP2 interpolated the bands from 231 irreducible k-points. The sums over the Fermi surface are at 300 K, without spin–orbit coupling. The plasma frequency is Drude's, unscreened. All electrons are taken to have one mean free path λ, which isn't calculated. Correlations that make electrons heavier are left out.", "These are the figures of the magnetic order that is given, and can change much with that order.", "The remaining notes are on the crystal's structure and ground state.", "r²SCAN puts the magnetic metals Cr, Fe and Co too low in energy beside many of their compounds, so one that has been made can seem unstable, most of all where that element is among its competing phases.", "r²SCAN can give a metal moments that are too large, or that the real one lacks, and can choose the wrong order."], "caution": "The crystal's structure or ground state is in some doubt; see the notes after the results.", "structure": {"cell": {"a": 5.324, "c": 12.56}, "sites": [["Sc", "6c", 0, 0, 0.3734], ["Fe", "3a", 0, 0, 0], ["Al", "9d", 0.5, 0, 0.5]], "relaxed_in": "r²SCAN", "starting_structure": "a calculated one from the Alexandria database"}, "values": {"plasma_frequency_eV": 4.22, "rms_fermi_velocity_1e5_m_per_s": 3.97, "resistivity_times_mean_free_path_1e-16_ohm_m2": 11.8, "lowest_plasma_frequency_eV": 4.01, "highest_plasma_frequency_eV": 4.61, "resistivity_times_mean_free_path_along_best_axis_1e-16_ohm_m2": 9.18, "resistivity_times_mean_free_path_along_worst_axis_1e-16_ohm_m2": 13.8, "spin_polarisation_of_current_percent": 24}, "ground_state": {"method": "r²SCAN", "program": "dft", "energy_above_hull_meV_per_atom": 7, "magnetic_order": "ferromagnetic"}, "notes_on_the_results": {"notes": ["The plasma frequency is 4.01 eV in the ab plane and 4.61 along c, with a root mean square of 4.22.", "The resistivity times λ is 13.8 × 10⁻¹⁶ Ω m² in the ab plane and 9.18 along c, with a harmonic mean of 11.8.", "The mean plasma frequency is 3.33 eV for the majority spin and 2.60 eV for the minority spin, which add in squares. In these sums the two spins have 0.43 and 0.31 states per eV and atom, with root-mean-square velocities of 4.11 and 3.75 × 10⁵ m/s. With one relaxation time, the current's spin polarisation is 24%, in favour of the majority spin.", "The remaining notes are on the crystal's structure and ground state.", "The crystal lies 7 meV per atom above another structure of this formula, one built by analogy with a form of Sc₂RuAl₃, in space group P6_3/mmc."]}, "run_times": {"this_property": ["r²SCAN single point with band energies, 3 runs (6 atoms, 1,024 k-points, spin-polarised): from 9 s (bands at 85 k-points) to 19 s (bands at 320 k-points) on 16 vCPUs (Intel Xeon), summing to 44 s.", "BoltzTraP2, band interpolation and Boltzmann transport, 2 runs (6 atoms, 10 bands): 7 s (85 irreducible k-points) and 8 s (231 irreducible k-points) on 4 vCPUs (Intel Xeon).", "Together these used 13 vCPU-minutes."]}}